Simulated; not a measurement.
{"formula": "Pt2InGa", "space_group": "Pmmn", "property": "orbital make-up of the electronic states", "method": {"name": "r²SCAN, with Löwdin's projections of the states", "program": "our DFT code", "known_error": "In our tests on 61 crystals, our DFT code and VASP agreed within 0.05 eV on a centre and 1 point on a share nine times in ten, but another choice of orbitals often changes a share by 10 to 60% of itself, and typically moves a centre by 0.1 eV, or by 0.3 for an early metal's d and 0.7 for a metal's p."}, "notes": ["Our DFT code projects the states on free atoms' orbitals, made orthogonal by Löwdin's method, and our own script averages over energy, so counts and shares are approximate.", "A shell's centre is the mean energy of the middle 80% of its filled states, over all its element's atoms, and its marks are the means around their 10% and 90% points. Its count includes its share of the bonds, so a formally empty shell has one too.", "Energies are from the Fermi level, and states are counted down to −12 eV, or −17 for In 5s, In 5p, Ga 4s and Ga 4p. A shell may have gaps between its marks, so its centre is a mean and needn't be a level. Weight in a distant band can pull a mark far out, and the centre too.", "Densities of states are of both spins, and are converged to about 5%, except beside narrow peaks and in dips. Those at the Fermi level are averaged over about 0.1 eV, so beside a steep edge they take in its tail.", "The rest of the states lies in shells that aren't named, such as most elements' outer s, or in no orbital, as between the atoms. Most metals' empty p shells aren't projected on, so their neighbours' counts and shares take in part of that weight.", "These states are calculated without spin–orbit coupling, which would split In 5p and Pt 5d."], "values": {"filled_shells": {"Pt 5d": {"electrons_per_atom": 9.0, "centre_eV": -3.5, "lower_mark_eV": -5.5, "upper_mark_eV": -2.0}, "In 5s": {"electrons_per_atom": 1.2, "centre_eV": -5.76, "lower_mark_eV": -8.4, "upper_mark_eV": -1.4}, "In 5p": {"electrons_per_atom": 1.8, "centre_eV": -3.82, "lower_mark_eV": -7.9, "upper_mark_eV": -0.8}, "Ga 4s": {"electrons_per_atom": 1.2, "centre_eV": -6.83, "lower_mark_eV": -9.3, "upper_mark_eV": -1.5}, "Ga 4p": {"electrons_per_atom": 2.0, "centre_eV": -4.11, "lower_mark_eV": -7.5, "upper_mark_eV": -0.8}}, "states_at_the_fermi_level_per_eV_per_atom": 0.27, "mean_states_per_eV_per_atom_in_ranges_from_the_fermi_level": {"−1.5 to 0 eV": 0.29, "−0.3 to 0 eV": 0.28, "0 to 0.3 eV": 0.26, "0 to 1.5 eV": 0.34}, "shares_at_the_fermi_level_percent": {"Pt 5d": 29, "Ga 4p": 24, "In 5p": 22, "In 5s": 8, "Ga 4s": 8, "the rest": 9}, "states_at_the_fermi_level_per_eV_per_atom_of_its_element": {"Pt 5d": 0.16, "In 5s": 0.089, "In 5p": 0.24, "Ga 4s": 0.082, "Ga 4p": 0.27}}, "structure": {"origin_choice": 2, "cell": {"a": 3.954, "b": 5.567, "c": 6.676}, "sites": [["Pt", "4e", 0.25, 0.5007, 0.2183], ["In", "2a", 0.25, 0.25, 0.5775], ["Ga", "2b", 0.25, 0.75, 0.8972]], "relaxed_in": "r²SCAN", "starting_structure": "a calculated one from the Open Quantum Materials Database"}, "ground_state": {"method": "r²SCAN", "program": "our DFT code", "energy_above_hull_meV_per_atom": 0, "magnetic_order": "none"}, "notes_on_the_results": {"notes": ["Within 1.5 eV of the Fermi level the density of states, per eV and atom and averaged over about 0.1 eV, is highest (0.48) at +1.45 eV. Within 1.5 eV of the Fermi level it is lowest (0.25) at +0.10 eV."]}, "run_times": {"this_property": ["Our DFT code, r²SCAN single point with density of states (8 atoms, 378 k-points, 2,040-point k-mesh for the density of states): 24 s on 16 vCPUs (AMD EPYC)."]}}